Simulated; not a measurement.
{"formula": "LaRh2Si2N", "space_group": "I4/mmm", "property": "surface energy and work function", "of": {"face": "(1 0 1)", "terminations": ["Rh, with Si at 0.39 Å beneath it as cut", "La, with Rh at 0.95 Å beneath it as cut"]}, "method": {"name": "r²SCAN on a slab", "program": "dft", "known_error": "In our r²SCAN tests, work functions were 0.2 eV too low on average and up to 0.7 (37 faces of 16 crystals), and five elements' mean surface energies within 21% of measurement; compounds' are untested."}, "notes": ["The surface stress is rough: in our test on one face of a metal, it went from 0.8 to 1.9 N/m with the mesh and the thickness.", "The slab's two sides differ, so its energy and stress are their means, and any pair of numbers is in the order of the terminations.", "The slab is bare and stoichiometric. A learned potential (PET-OMat) chose its cut and starting positions, from which r²SCAN relaxed it, with its middle held. A reconstruction may have been missed, and no other thickness was tried."], "values": {"mean_surface_energy_J_per_m2": 1.9, "work_function_eV": [4.71, 2.44], "mean_tensile_surface_stress_averaged_over_directions_N_per_m": 0.8, "outer_atoms_move_out_from_slab_middle_A": [{"Rh": -0.14}, {"La": -0.36}]}, "structure": {"cell": {"a": 4.03, "c": 11.715}, "sites": [["La", "2a", 0, 0, 0], ["Rh", "4d", 0, 0.5, 0.25], ["Si", "4e", 0, 0, 0.3525], ["N", "2b", 0, 0, 0.5]], "relaxed_in": "r²SCAN", "starting_structure": "a calculated one, made by putting other elements into a structure from the Materials Project or the Crystallography Open Database and relaxing it with the learned potential PET-OMat", "slab": {"atoms": 24, "thickness_A": 15.2, "surface_cell": {"a": 4.03, "b": 6.51, "gamma": 108.0}}}, "ground_state": {"method": "r²SCAN", "program": "dft", "energy_above_hull_meV_per_atom": 0, "magnetic_order": "none"}, "notes_on_the_results": {"notes": ["The cut breaks 16.0 La–Rh (3.55 Å), 8.0 La–N (2.85 Å), 8.0 Rh–Rh (2.85 Å), 8.0 Rh–Si (2.35 Å) and 4.0 La–La (4.03 Å) bonds per nm², for the two new faces together.", "Another cut of this face gives 1.76 J/m²."]}, "run_times": {"this_property": ["The learned potential PET-OMat, first guess at the structure, which DFT may not use (6 atoms): 17 s on 4 vCPUs (AMD EPYC).", "The learned potential PET-OMat, screening and relaxations of candidate slabs, 3 runs (at most 112 atoms): from 61 s (1 face) to 2.8 min (12 faces) on 16 vCPUs, summing to 5.0 min.", "r²SCAN relaxation in a fixed cell, 5 runs (cell with vacuum): from 46 s (36 atoms, 49 k-points, 5 steps) to 97 s (24 atoms, 81 k-points, 6 steps) on 16 vCPUs, summing to 5.4 min.", "r²SCAN single point, 8 runs: from 17 s (12 atoms, 1,200 k-points) to 3.5 min (60 atoms, 49 k-points, cell with vacuum) on 16 vCPUs, summing to 13 min.", "r²SCAN single point, 2 runs (6 atoms): 2.6 min (3,528 k-points) and 3.1 min (2,352 k-points) on 4 vCPUs (Intel Xeon).", "Together these used 6.8 vCPU-hours.", "These runs were for 5 cuts of its faces together."]}}